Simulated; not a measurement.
{"formula": "PtCuZn3", "space_group": "C2/c", "property": "electric field gradients and quadrupole couplings", "method": {"name": "r²SCAN", "program": "dft", "known_error": "These runs use's own PAW data, which differ from the ground state's."}, "notes": ["The gradients are for atoms at rest. Vzz is the tensor's principal value of largest size. A coupling is the size of eQVzz/h, for the isotope's tabulated quadrupole moment Q (Stone, IAEA, INDC(NDS)-0833, 2021). A site's number counts its element's sites in the structure's order.", "Spin–orbit coupling is left out, which can move the gradients at and beside Pt. In our tests it moved some heavy elements' by next to nothing, and Bi's in Bi₂Se₃ by over half.", "We haven't compared a gradient at Pt with measurement, so the known error doesn't cover it."], "caution": "Some of these results are doubtful; see the notes after them.", "structure": {"cell": {"a": 4.566, "b": 13.568, "c": 4.555, "beta": 107.07}, "sites": [["Pt", "4e", 0, 0.15, 0.25], ["Cu", "4e", 0, 0.3514, 0.25], ["Zn", "4e", 0, 0.5511, 0.25], ["Zn", "4e", 0, 0.7503, 0.25], ["Zn", "4e", 0, 0.9494, 0.25]], "relaxed_in": "r²SCAN", "starting_structure": "a calculated one from the Alexandria database"}, "values": {"sites": {"Pt": {"Vzz_1e21_V_per_m2": 2.49, "asymmetry": 0.08, "Vzz_axis": "at 41° to its shortest bond (to Zn)"}, "Cu": {"Vzz_1e21_V_per_m2": 3.23, "asymmetry": 0.69, "isotope": "63Cu", "quadrupole_coupling_size_MHz": 17.2, "highest_NQR_line_MHz": 9.24}, "Zn1": {"Vzz_1e21_V_per_m2": 2.44, "asymmetry": 0.95, "isotope": "67Zn", "quadrupole_coupling_size_MHz": 7.21, "highest_NQR_line_MHz": 1.92}, "Zn2": {"Vzz_1e21_V_per_m2": -2.76, "asymmetry": 0.11, "isotope": "67Zn", "quadrupole_coupling_size_MHz": 8.15, "highest_NQR_line_MHz": 2.44}, "Zn3": {"Vzz_1e21_V_per_m2": 3.15, "asymmetry": 0.03, "isotope": "67Zn", "quadrupole_coupling_size_MHz": 9.3, "highest_NQR_line_MHz": 2.79}}}, "ground_state": {"method": "r²SCAN", "program": "dft", "energy_above_hull_meV_per_atom": 28, "magnetic_order": "none"}, "notes_on_the_results": {"notes": ["At Pt, a coarser mesh of k-points changes the gradient by 8%.", "By Löwdin's projections in the DFT code, Pt's d orbitals hold 9.37 electrons, and dxy + dx²−y² − (dxz + dyz)/2 − dz² is +0.01, with z along the axis of Vzz. These counts move charge from anions to cations, so they compare only between sites with like neighbours, and to about 0.03 electron. A positive imbalance makes Vzz more positive, but uneven p orbitals, which aren't counted, often outweigh it.", "The gradient at Pt is what is left of large parts that cancel.", "At Cu, Zn1, Zn2 and Zn3, a coarser mesh of k-points may change the gradient by up to a quarter, or by 0.04 × 10²¹ V/m² where it is small.", "Where the asymmetry is near 1, Vzz's sign and axis say little."]}, "run_times": {"this_property": ["r²SCAN single point with electric field gradients (10 atoms, 2,808 k-points): 69 s on 16 vCPUs (Intel Xeon).", "r²SCAN single point with electric field gradients on a coarser k-mesh as a check (10 atoms, 1,600 k-points): 2.4 min on 4 vCPUs (Intel Xeon).", "r²SCAN single point (10 atoms, 675 k-points): 22 s on 16 vCPUs (AMD EPYC).", "Together these used 34 vCPU-minutes."]}}